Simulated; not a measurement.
{"formula": "CaV(PO4)2", "space_group": "C2/m", "property": "electric field gradients and quadrupole couplings", "method": {"name": "r²SCAN+U (U = 1 eV on V)", "program": "dft", "known_error": "In our tests on 74 crystals, none a known magnet or with a U, 83 quadrupole couplings lay typically 10% from the measured ones, but small ones can be far off, and in four salts with nearly degenerate d orbitals Fe's Mössbauer splittings were mostly 1.6 to 3 times too large."}, "notes": ["The gradients are for atoms at rest. Vzz is the tensor's principal value of largest size. A coupling is the size of eQVzz/h, for the isotope's tabulated quadrupole moment Q (Stone, IAEA, INDC(NDS)-0833, 2021). A site's number counts its element's sites in the structure's order.", "The gradients are those of the magnetic state, whose order, uneven filling of the orbitals or slight distortion can give a site a gradient or an asymmetry that the structure's symmetry forbids. Where it makes a site's atoms differ, the largest is given. An NQR line leaves out the hyperfine field of that order, which would split it.", "The remaining notes are on the crystal's structure and ground state.", "r²SCAN+U can choose the wrong magnetic order, or give one to a crystal that really has none.", "A U can give moments to a compound with one d electron that really has none, as it does the metal SrVO₃, and VO₂, whose ions really pair."], "caution": "Some of these results are doubtful; see the notes after them.", "structure": {"cell": {"a": 7.852, "b": 5.22, "c": 7, "beta": 92.86}, "sites": [["Ca", "2a", 0, 0, 0], ["V", "2c", 0, 0, 0.5], ["P", "4i", 0.3641, 0, 0.7261], ["O", "4i", 0.2298, 0, 0.5554], ["O", "4i", 0.2889, 0, 0.9186], ["O", "8j", 0.0266, 0.2554, 0.2953]], "relaxed_in": "r²SCAN+U (U = 1 eV on V)", "starting_structure": "a calculated one from the Open Quantum Materials Database"}, "values": {"sites": {"Ca": {"Vzz_1e21_V_per_m2": -3.65, "asymmetry": 0.84, "isotope": "43Ca", "quadrupole_coupling_size_MHz": 3.6, "highest_NQR_line_MHz": 0.714}, "V": {"Vzz_1e21_V_per_m2": -5.3, "asymmetry": 0.88, "Vzz_axis": "at 53° to its shortest bond (to O)", "isotope": "51V", "quadrupole_coupling_size_MHz": 6.66, "highest_NQR_line_MHz": 1.31}, "P": {"Vzz_1e21_V_per_m2": -3.19, "asymmetry": 0.71}, "O1": {"Vzz_1e21_V_per_m2": 8.97, "asymmetry": 0.06, "isotope": "17O", "quadrupole_coupling_size_MHz": 5.55, "highest_NQR_line_MHz": 1.66}, "O2": {"Vzz_1e21_V_per_m2": 7.67, "asymmetry": 0.32, "isotope": "17O", "quadrupole_coupling_size_MHz": 4.75, "highest_NQR_line_MHz": 1.4}, "O3": {"Vzz_1e21_V_per_m2": 9.29, "asymmetry": 0.31, "isotope": "17O", "quadrupole_coupling_size_MHz": 5.75, "highest_NQR_line_MHz": 1.69}}}, "ground_state": {"method": "r²SCAN+U", "program": "dft", "energy_above_hull_meV_per_atom": 0, "magnetic_order": "antiferromagnetic"}, "notes_on_the_results": {"notes": ["By Löwdin's projections, V's d orbitals hold 3.06 electrons, and dxy + dx²−y² − (dxz + dyz)/2 − dz² is −0.23, with z along the axis of Vzz. These counts move charge from anions to cations, so they compare only between sites with like neighbours, and to about 0.03 electron. A positive imbalance makes Vzz more positive, but uneven p orbitals, which aren't counted, often outweigh it.", "Where the asymmetry is near 1, Vzz's sign and axis say little.", "The remaining notes are on the crystal's structure and ground state.", "The electrons with a U may settle in several states, and this is the lowest that a search found in this cell."]}, "run_times": {"this_property": ["r²SCAN+U single point with electric field gradients (24 atoms, 144 k-points, spin-polarised): 35 s on 16 vCPUs (AMD EPYC).", "r²SCAN+U single point (24 atoms, 144 k-points, spin-polarised): 37 s on 16 vCPUs (AMD EPYC).", "Together these used 19 vCPU-minutes."]}}